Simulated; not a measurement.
{"formula": "NaOH", "space_group": "Cmcm", "property": "spin–orbit splittings at the band edges", "method": {"name": "r²SCAN with spin–orbit coupling", "program": "dft", "known_error": "In our tests on 11 semiconductors with no atom heavier than tellurium, r²SCAN's split-off energies were typically 5% under the measured ones (in Carrier and Wei, arXiv:cond-mat/0403409), while its gaps are usually too narrow, and its spin splittings have had only one test against measurement (Sakano et al., arXiv:1205.3005)."}, "notes": ["The bands, and so the gap, were made self-consistent with spin–orbit coupling, with no atom moved.", "The crystal has an inversion, which with time reversal keeps every level twofold, so no band's spins are split.", "The remaining notes are on the crystal's structure and ground state.", "A real form can lie above another if it is made at high pressure or temperature. DFT can also misrank two forms, as r²SCAN puts rutile above anatase, and hcp Co above bcc.", "The gap in r²SCAN+rVV10 is typically 20 to 30% too narrow, by our tests."], "values": {"r²SCAN_gap_without_the_coupling_eV": 3.79, "r²SCAN_gap_with_the_coupling_eV": 3.79, "valence_top_at": "Γ", "conduction_bottom_at": "Γ", "valence_spin_splitting_meV": 0, "valence_spin_splitting_coefficient_α_eV_Å": 0, "conduction_spin_splitting_meV": 0, "conduction_spin_splitting_coefficient_α_eV_Å": 0}, "structure": {"cell": {"a": 3.368, "b": 10.839, "c": 3.357}, "sites": [["Na", "4c", 0, 0.1597, 0.25], ["O", "4c", 0, 0.3697, 0.25], ["H", "4c", 0, 0.4585, 0.25]], "relaxed_in": "r²SCAN+rVV10", "starting_structure": "a calculated one from the Materials Project"}, "ground_state": {"method": "r²SCAN+rVV10", "program": "dft", "energy_above_hull_meV_per_atom": 12, "magnetic_order": "none"}, "notes_on_the_results": {"notes": ["Without the coupling, neither edge is a threefold level that lies clear of the other bands, so no split-off energy is given.", "The remaining notes are on the crystal's structure and ground state.", "The crystal lies 12 meV per atom above another structure of this formula, one from the Materials Project in space group Pbcm."]}, "run_times": {"this_property": ["r²SCAN single point, 2 runs (6 atoms): 5 s (189 k-points) and 6 s (648 k-points) on 4 vCPUs (AMD EPYC).", "r²SCAN single point with band energies, 2 runs (6 atoms, 189 k-points): 4 s (bands at 4 k-points) and 6 s (bands at 168 k-points) on 4 vCPUs (AMD EPYC).", "r²SCAN+SOC single point with band energies (6 atoms, 189 k-points, with a search for the band edges over many further k-points): 5 s on 16 vCPUs (AMD EPYC).", "Together these used 2.7 vCPU-minutes."]}}